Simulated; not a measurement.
{"formula": "BaMoO4", "space_group": "I4_1/a", "property": "large polarons", "method": {"name": "r²SCAN, by Fröhlich's model and Feynman's solution of it, from the band masses, the Born charges and the vibrations at Γ", "program": "dft", "known_error": "In our tests on six simple semiconductors and halides, the electrons' coupling lay within 20% of the value that follows from measurements in five (listed by Devreese, arXiv:cond-mat/0004497) and was half of it in CuCl (whose measured phonon we took from memory), and holes, edges of d or f bands and compounds of Pb, Bi or Po weren't tested."}, "notes": ["Masses are in electron masses, at the polar phonons' energy from each band edge, and α is the Fröhlich coupling. The model leaves out short-range forces, which can trap a carrier whatever its α.", "The remaining notes are on the crystal's structure and ground state.", "In a wide-gap oxide of Ti, V, Nb, Ta, Mo or W, the gap in r²SCAN is typically 0 to 15% below the measured edge of absorption, by our tests."], "caution": "Some of these results are doubtful; see the notes after them.", "values": {"electron_frohlich_coupling": 6.47, "electron_polaron_binding_meV": null, "electron_polaron_mass_m_e": null, "hole_frohlich_coupling": 7.85, "hole_polaron_binding_meV": null, "hole_polaron_mass_m_e": null, "mean_longitudinal_polar_phonon_meV": 40}, "structure": {"origin_choice": 2, "cell": {"a": 5.615, "c": 12.761}, "sites": [["Ba", "4a", 0, 0.25, 0.125], ["Mo", "4b", 0, 0.25, 0.625], ["O", "16f", 0.1209, 0.0177, 0.7025]], "relaxed_in": "r²SCAN", "starting_structure": "a measured one from the Crystallography Open Database"}, "ground_state": {"method": "r²SCAN", "program": "dft", "energy_above_hull_meV_per_atom": 0, "magnetic_order": "none"}, "notes_on_the_results": {"notes": ["ε∞ is 3.38 and ε₀ is 9.43, and 1/ε∞ − 1/ε₀, as a mean over directions, is 0.190. The longitudinal polar modes that screen most lie between 20 and 113 meV. One mean stands for them only roughly.", "Electrons, at Γ: the conductivity mass is 2.7, and α uses ⟨√m⟩² = 3.0. Summed over the polar modes, α is 6.47, and with a mean phonon of 40 meV the length √(ħ/2mω) is 5.6 Å. The polaron is bound by 294 meV, and its mass is 64. With the band's anisotropy, the coupling is taken to add to the polaron's mass as α = 7.65 would in a round band. By direction and band, the masses run from about 1.9 to 9.3 or more, so one mass stands for them only roughly. The polaron's binding and mass count as no value, since so strongly coupled a carrier may well trap itself and hop, which a large polaron's model doesn't describe. Another valley, 0.09 eV further from the gap, is left out.", "Holes, at Γ: the conductivity mass is 4.0, and α uses ⟨√m⟩² = 4.4, over 2 bands. Summed over the polar modes, α is 7.85, and with a mean phonon of 40 meV the length √(ħ/2mω) is 4.7 Å. The polaron is bound by 377 meV, and its mass is 260. With the band's anisotropy, the coupling is taken to add to the polaron's mass as α = 9.05 would in a round band. The bands' mixing, which is left out, would make the polaron heavier. By direction and band, the masses run from about 1.5 to 10 or more, so one mass stands for them only roughly. The polaron's binding and mass count as no value, since so strongly coupled a carrier may well trap itself and hop, which a large polaron's model doesn't describe.", "The remaining notes are on the crystal's structure and ground state.", "Learned potentials relaxed some other structures of this formula and put them higher, and DFT didn't calculate them, so one may still be lower."]}, "run_times": {"this_property": ["r²SCAN DFPT Γ-point phonons, permittivity and Born charges with their ground state (12 atoms, 4×4×4 k-mesh): 2.4 min on 16 vCPUs (Intel Xeon).", "r²SCAN single point with band energies, 4 runs (12 atoms, 4×4×4 k-mesh): from 4 s (bands at 15 k-points) to 18 s (bands at 49 k-points) on 4 vCPUs (Intel Xeon), summing to 33 s.", "Together these used 41 vCPU-minutes."]}}